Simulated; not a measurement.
{"formula": "TiCuZnIn", "space_group": "Pmmm", "property": "electric field gradients and quadrupole couplings", "method": {"name": "r²SCAN", "program": "dft", "known_error": "In our tests on 74 crystals, none a known magnet or with a U, 83 quadrupole couplings lay typically 10% from the measured ones, but small ones can be far off, and in four salts with nearly degenerate d orbitals Fe's Mössbauer splittings were mostly 1.6 to 3 times too large."}, "notes": ["The gradients are for atoms at rest. Vzz is the tensor's principal value of largest size. A coupling is the size of eQVzz/h, for the isotope's tabulated quadrupole moment Q (Stone, IAEA, INDC(NDS)-0833, 2021).", "Spin–orbit coupling is left out, which can move the gradients at and beside In. In our tests it moved some heavy elements' by next to nothing, and Bi's in Bi₂Se₃ by over half.", "The gradients are those of the magnetic state, whose order, uneven filling of the orbitals or slight distortion can give a site a gradient or an asymmetry that the structure's symmetry forbids. Where it makes a site's atoms differ, the largest is given. An NQR line leaves out the hyperfine field of that order, which would split it."], "caution": "Some of these results are doubtful; see the notes after them.", "structure": {"cell": {"a": 4.011, "b": 3.889, "c": 4.102}, "sites": [["Ti", "1a", 0, 0, 0], ["Cu", "1g", 0, 0.5, 0.5], ["Zn", "1f", 0.5, 0.5, 0], ["In", "1d", 0.5, 0, 0.5]], "relaxed_in": "r²SCAN", "starting_structure": "a calculated one from the Alexandria database"}, "values": {"sites": {"Ti": {"Vzz_1e21_V_per_m2": -0.75, "asymmetry": 0.42, "isotope": "49Ti", "quadrupole_coupling_size_MHz": 4.48, "highest_NQR_line_MHz": 0.944}, "Cu": {"Vzz_1e21_V_per_m2": 1.92, "asymmetry": 0.36, "Vzz_axis": "along a", "isotope": "63Cu", "quadrupole_coupling_size_MHz": 10.2, "highest_NQR_line_MHz": 5.22}, "Zn": {"Vzz_1e21_V_per_m2": 3.5, "asymmetry": 0.44, "isotope": "67Zn", "quadrupole_coupling_size_MHz": 10.3, "highest_NQR_line_MHz": 2.99}, "In": {"Vzz_1e21_V_per_m2": 14.3, "asymmetry": 0.12, "isotope": "115In", "quadrupole_coupling_size_MHz": 267, "highest_NQR_line_MHz": 44.4}}}, "ground_state": {"method": "r²SCAN", "program": "dft", "energy_above_hull_meV_per_atom": 90, "magnetic_order": "antiferromagnetic"}, "notes_on_the_results": {"notes": ["By Löwdin's projections, Cu's d orbitals hold 9.73 electrons, and dxy + dx²−y² − (dxz + dyz)/2 − dz² is −0.02, with z along the axis of Vzz. These counts move charge from anions to cations, so they compare only between sites with like neighbours, and to about 0.03 electron. A positive imbalance makes Vzz more positive, but uneven p orbitals, which aren't counted, often outweigh it.", "At Ti, Zn and In, a coarser mesh of k-points may change the gradient by up to a quarter, or by 0.04 × 10²¹ V/m² where it is small.", "The remaining notes are on the crystal's structure and ground state.", "Only some starts reach its moments, and DFT often gives such a metal moments that the real one lacks, so this one's may not be real."]}, "run_times": {"this_property": ["r²SCAN single point with electric field gradients, 2 runs (8 atoms, spin-polarised): 40 s (12×12×12 k-mesh) and 2.2 min (15×15×15 k-mesh) on 16 vCPUs.", "r²SCAN single point (8 atoms, 9×9×9 k-mesh, spin-polarised): 23 s on 16 vCPUs (AMD EPYC).", "Together these used 52 vCPU-minutes."]}}